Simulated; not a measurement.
{"formula": "BaY2Si2O7F2", "space_group": "P-1", "property": "spin–orbit splittings at the band edges", "method": {"name": "r²SCAN with spin–orbit coupling", "program": "dft", "known_error": "In our tests on 11 semiconductors with no atom heavier than tellurium, r²SCAN's split-off energies were typically 5% under the measured ones (in Carrier and Wei, arXiv:cond-mat/0403409), while its gaps are usually too narrow, and its spin splittings have had only one test against measurement (Sakano et al., arXiv:1205.3005)."}, "notes": ["The bands, and so the gap, were made self-consistent with spin–orbit coupling, with no atom moved.", "The crystal has an inversion, which with time reversal keeps every level twofold, so no band's spins are split.", "Coordinates of k are in the reciprocal axes of the conventional cell.", "The remaining notes are on the crystal's structure and ground state.", "The gap in r²SCAN is typically 20 to 30% too narrow, by our tests."], "structure": {"cell": {"a": 5.168, "b": 6.842, "c": 11.744, "alpha": 92.96, "beta": 102.14, "gamma": 111.48}, "sites": [["Ba", "2i", 0.094, 0.3803, 0.2497], ["Y", "2i", 0.1729, 0.2017, 0.624], ["Y", "2i", 0.3166, 0.1948, 0.9559], ["Si", "2i", 0.2722, 0.9321, 0.218], ["Si", "2i", 0.372, 0.7516, 0.5656], ["O", "2i", 0.0215, 0.2737, 0.7909], ["O", "2i", 0.1272, 0.8534, 0.5558], ["O", "2i", 0.1722, 0.0587, 0.1168], ["O", "2i", 0.2942, 0.554, 0.6399], ["O", "2i", 0.3171, 0.0689, 0.3476], ["O", "2i", 0.4253, 0.7027, 0.4395], ["O", "2i", 0.448, 0.1183, 0.7846], ["F", "2i", 0.2862, 0.8261, 0.9457], ["F", "2i", 0.346, 0.4817, 0.0705]], "relaxed_in": "r²SCAN", "starting_structure": "a measured one from the Crystallography Open Database"}, "values": {"r²SCAN_gap_without_the_coupling_eV": 5.86, "r²SCAN_gap_with_the_coupling_eV": 5.86, "valence_top_at": "near k = (0, 0, 0.46)", "conduction_bottom_at": "Γ", "valence_spin_splitting_meV": 0, "valence_spin_splitting_coefficient_α_eV_Å": 0, "conduction_spin_splitting_meV": 0, "conduction_spin_splitting_coefficient_α_eV_Å": 0}, "ground_state": {"method": "r²SCAN", "program": "dft", "energy_above_hull_meV_per_atom": 0, "magnetic_order": "none"}, "notes_on_the_results": {"notes": ["Without the coupling, neither edge is a threefold level that lies clear of the other bands, so no split-off energy is given."]}, "run_times": {"this_property": ["r²SCAN+SOC single point with band energies (28 atoms, 30 k-points, with a search for the band edges over many further k-points): 25 s on 16 vCPUs (AMD EPYC)."]}}